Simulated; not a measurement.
{"formula": "C8H10Ag2N6O4S", "space_group": "C2/c", "property": "Bader charges", "method": {"name": "r²SCAN+rVV10, with Bader's analysis of the density", "program": "our DFT code", "known_error": "In our tests on over 100 crystals, our DFT code's and VASP's mean charges of an element differed by 0.01 e in the median, and by about 0.3 e at most, in perchlorates, where our DFT code's match a calculation with all the electrons."}, "notes": ["Sites are numbered by element in the order of the structure's list, and are given only where an element's atoms differ by 0.05 e or more.", "A Bader charge is not an oxidation state: in a salt it's usually smaller, and in an alloy it also counts how the atoms share the space.", "Our own script averages the atoms' charges, and gives any maximum of the density on a bond between two like atoms of a non-metal or metalloid to those atoms.", "The remaining notes are on the crystal's structure and ground state.", "r²SCAN+rVV10 puts Cu's and Ag's filled d levels too high, so such a compound's gap is typically 0.6 to 1.1 eV too narrow, and can close."], "values": {"mean_charges_e": {"Ag": 0.64, "C": 0.67, "O": -1.42, "N": -1.29, "H": 0.27, "S": 4.04}, "charges_of_unlike_sites_e": {"C1": 0.0, "C2": 0.54, "C3": 0.51, "C4": 1.64, "H1": 0.12, "H2": 0.11, "H3": 0.14, "H4": 0.5, "H5": 0.49}, "mean_basin_volumes_Å3": {"Ag": 20.7, "C": 8.4, "O": 15.6, "N": 13.3, "H": 4.2, "S": 3.5}}, "structure": {"cell": {"a": 13.582, "b": 8.248, "c": 11.159, "beta": 108.29}, "sites": [["Ag", "8f", 0.2429, 0.1961, 0.2944], ["C", "8f", 0.0682, 0.2938, 0.9642], ["C", "8f", 0.1124, 0.4128, 0.0523], ["C", "8f", 0.1132, 0.2692, 0.8705], ["C", "8f", 0.2292, 0.4751, 0.9492], ["O", "8f", 0.0432, 0.0399, 0.1704], ["O", "8f", 0.0833, 0.249, 0.3324], ["N", "8f", 0.1917, 0.4964, 0.5452], ["N", "8f", 0.1921, 0.0705, 0.5613], ["N", "8f", 0.1932, 0.3581, 0.8619], ["H", "8f", 0.0058, 0.2181, 0.9722], ["H", "8f", 0.084, 0.436, 0.1315], ["H", "8f", 0.087, 0.1732, 0.8012], ["H", "8f", 0.1446, 0.0178, 0.6055], ["H", "8f", 0.1529, 0.1324, 0.4807], ["S", "4e", 0, 0.1432, 0.25]], "relaxed_in": "r²SCAN+rVV10", "starting_structure": "a measured one from the Crystallography Open Database"}, "ground_state": {"method": "r²SCAN+rVV10", "program": "our DFT code", "energy_above_hull_meV_per_atom": 191, "magnetic_order": "none"}, "run_times": {"this_property": ["Our DFT code, r²SCAN+rVV10 single point with Bader charges (62 atoms, 75 k-points): 49 s on 16 vCPUs (Intel Xeon)."]}}